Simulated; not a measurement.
{"material": "amorphous Si₆₂Y₃₈ oxide", "family": "silicate glasses and oxynitrides", "design": {"base": "Si", "second": "Y", "second_percent": 38, "third": null, "third_percent": 0, "fourth": null, "fourth_percent": 0, "nitrogen": 0}, "nominal_atomic_percent": {"O": 64.41, "Si": 22.06, "Y": 13.52}, "method": "One cell of this glass, which learned potentials quenched from the melt and DFT then relaxed. One cell's values scatter about the glass's. Springs kept the hot anions from pairing. So fast a quench leaves more disorder than a real glass has, and the composition may really crystallise or unmix. VASP then calculated the cells in r²SCAN+rVV10 at one k-point, without spin. A cell counts as relaxed if no force is over 0.15 eV/Å. A learned potential proposes how the ions follow a strain or a field, and directions in which it slides are pinned. That can leave one cell's modulus a fifth too high. The moduli are Voigt's averages, an upper bound. Neighbours are counted within 1.32 times the cation's usual distance to its three nearest anions, and their means are over the cations. The mean bond length averages each kind of bond's median. The formation energy is from the elements' crystals and molecules, whose runs had their own cutoff and k-meshes, with no correction. The electrons' responses are plain r²SCAN's. The spectrum is of independent electrons on a finer mesh, with the empty bands raised by HSE06's shift. Tauc's line is fitted where α is 30,000 to 200,000 per cm, and no gap is given where it ends well below the cells' lowest transitions. The index is at 633 nm, from ε∞ in a finite field, with that spectrum's dispersion.", "check_against_measurements": {"summary": "Against measurements on dense films and bulk glasses of oxides and oxynitrides, this method's mean error, and its root-mean-square error in a change, were: density 1% low and 5% (45 cases); Young's modulus 18% low and 21% (29 cases); index 1% high and 3% (34 cases); dielectric constant κ 3% low and 37% (76 cases); Tauc gap 13% low and 23% (31 cases, and 1 with no value). Over amorphous materials of all sorts, they were 1% high and 2% for 50 bond lengths, and 1% high and 13% for 53 coordination numbers. No formation energy or thermal conductivity was compared.", "properties": {"density": {"bar": "met", "least_change_taken_as_resolved": "12%"}, "Young's modulus": {"bar": "missed, with an error in a change of 21% (23% among films), against a bar of 11% and 64% for predicting no change", "least_change_taken_as_resolved": "26%"}, "refractive index": {"bar": "missed, with an error in a change of 4.1% among films, against a bar of 3.5% and 19% for predicting no change", "least_change_taken_as_resolved": "7%"}, "dielectric constant κ": {"bar": "missed, with an error in a change of 37% (45% among films), against a bar of 15% and 90% for predicting no change", "least_change_taken_as_resolved": "57%"}, "Tauc gap": {"bar": "missed, with an error in a change of 23%, against a bar of 9% and 39% for predicting no change", "least_change_taken_as_resolved": "26%"}, "mean bond length": {"bar": "missed, with an error in a change of 2.7% among films, against a bar of 2% and 22% for predicting no change", "least_change_taken_as_resolved": "4%"}, "mean coordination number": {"bar": "missed, with an error in a change of 13% (15% among films), against a bar of 10% and 69% for predicting no change", "least_change_taken_as_resolved": "17%"}}}, "atoms_in_the_cell": {"O": 67, "Si": 23, "Y": 14}, "density_g_per_cm3": 3.565, "youngs_modulus_gpa": 87.383, "mean_coordination": 5.108, "mean_bond_length_angstrom": 1.991, "formation_energy_ev_per_atom": -3.3, "bulk_modulus_gpa": 55.021, "shear_modulus_gpa": 35.369, "failures": [], "structure_from_the_learned_potential": {"cubic_cell_side_angstrom": 11.17, "positions_angstrom": {"O": [[5.23, 9.418, 1.548], [7.25, 4.895, 6.58], [9.385, 0.327, 0.296], [6.92, 10.581, 11.065], [0.52, 6.538, 10.746], [10.9, 8.007, 8.412], [2.717, 9.777, 1.772], [8.962, 4.212, 8.313], [9.017, 9.035, 10.12], [3.796, 7.04, 1.729], [9.496, 8.524, 5.857], [4.58, 2.299, 4.886], [7.057, 0.295, 7.529], [7.381, 7.447, 1.106], [10.975, 7.644, 4.017], [7.342, 10.68, 2.484], [1.412, 2.351, 3.168], [9.905, 7.15, 1.417], [3.161, 5.32, 3.62], [4.162, 0.195, 3.285], [0.676, 0.142, 1.86], [1.3, 9.451, 6.468], [3.031, 4.396, 8.88], [9.497, 9.837, 3.456], [9.747, 1.501, 8.503], [3.703, 8.872, 7.849], [3.093, 4.572, 1.201], [2.414, 7.125, 5.424], [8.466, 7.246, 8.176], [11.12, 3.535, 9.522], [1.181, 6.329, 2.067], [9.581, 5.611, 5.925], [8.955, 1.179, 4.075], [8.346, 7.428, 3.856], [4.381, 0.188, 0.12], [3.843, 2.327, 9.952], [0.135, 0.671, 5.876], [4.376, 8.807, 3.782], [2.624, 0.49, 5.424], [1.501, 3.029, 7.259], [8.778, 2.666, 10.523], [8.393, 2.295, 1.874], [5.676, 6.583, 4.899], [8.543, 5.135, 2.037], [1.513, 10.664, 10.579], [0.855, 5.044, 4.851], [7.646, 10.638, 5.206], [9.432, 2.918, 6.179], [1.743, 0.254, 7.973], [8.624, 5.784, 10.563], [10.055, 3.452, 3.651], [5.16, 9.095, 10.042], [1.07, 5.686, 7.629], [0.463, 8.841, 0.985], [6.373, 8.899, 6.597], [5.256, 6.841, 8.683], [5.039, 10.912, 5.747], [5.656, 3.807, 8.452], [2.262, 1.816, 0.63], [5.119, 4.581, 10.781], [5.539, 4.9, 2.365], [10.922, 2.387, 0.983], [7.411, 3.389, 4.162], [2.885, 7.793, 9.927], [4.78, 2.583, 1.261], [3.157, 4.756, 6.181], [9.266, 10.044, 7.885]], "Si": [[4.124, 0.785, 4.822], [2.162, 4.494, 7.496], [1.394, 10.177, 0.948], [4.272, 8.036, 9.163], [4.698, 4.222, 1.185], [9.662, 2.955, 9.183], [4.066, 9.878, 2.632], [6.474, 10.492, 6.385], [3.862, 1.674, 0.314], [4.449, 3.815, 9.448], [2.784, 5.896, 2.097], [0.328, 7.232, 0.964], [8.51, 6.271, 0.934], [5.417, 10.098, 0.074], [8.788, 4.335, 6.577], [2.366, 5.585, 4.987], [9.352, 8.582, 8.589], [8.248, 10.92, 3.716], [8.635, 2.714, 3.42], [9.589, 8.417, 4.261], [1.03, 1.726, 1.778], [9.39, 1.889, 0.691], [1.466, 11.057, 6.399]], "Y": [[8.586, 9.468, 1.085], [5.552, 4.232, 4.698], [7.631, 7.128, 5.999], [6.907, 5.537, 9.027], [9.225, 0.685, 6.474], [0.5, 2.779, 5.061], [4.315, 8.232, 5.851], [1.532, 1.913, 9.289], [10.591, 5.824, 9.186], [8.257, 0.003, 9.497], [10.107, 5.626, 3.474], [1.685, 9.233, 8.877], [0.345, 7.436, 6.202], [5.716, 7.212, 2.659]]}}, "structure_relaxed_by_dft": {"cubic_cell_side_angstrom": 11.133, "positions_angstrom": {"O": [[5.201, 9.391, 1.537], [7.226, 4.891, 6.569], [9.371, 0.321, 0.319], [6.906, 10.542, 11.014], [0.535, 6.635, 10.706], [10.871, 7.986, 8.361], [2.683, 9.739, 1.777], [8.954, 4.2, 8.271], [9.01, 9.006, 10.093], [3.8, 7.02, 1.701], [9.451, 8.506, 5.841], [4.556, 2.317, 4.864], [7.031, 0.314, 7.528], [7.34, 7.399, 1.08], [10.91, 7.616, 3.985], [7.293, 10.632, 2.466], [1.464, 2.417, 3.139], [9.855, 7.08, 1.428], [3.166, 5.299, 3.59], [4.137, 0.204, 3.267], [0.669, 0.187, 1.917], [1.331, 9.392, 6.414], [3.091, 4.451, 8.824], [9.463, 9.835, 3.451], [9.816, 1.506, 8.482], [3.702, 8.868, 7.833], [3.092, 4.537, 1.18], [2.4, 7.085, 5.4], [8.44, 7.227, 8.154], [11.095, 3.567, 9.543], [1.183, 6.303, 2.062], [9.544, 5.608, 5.873], [8.9, 1.185, 4.07], [8.258, 7.458, 3.83], [4.348, 0.154, 0.039], [3.804, 2.323, 9.886], [0.115, 0.638, 5.842], [4.355, 8.78, 3.783], [2.588, 0.537, 5.394], [1.506, 3.001, 7.277], [8.734, 2.634, 10.467], [8.354, 2.302, 1.869], [5.644, 6.567, 4.896], [8.481, 5.091, 2.062], [1.439, 10.599, 10.574], [0.847, 5.009, 4.826], [7.587, 10.614, 5.193], [9.415, 2.912, 6.151], [1.723, 0.22, 7.949], [8.612, 5.72, 10.534], [10.054, 3.42, 3.623], [5.191, 8.992, 10.011], [1.062, 5.658, 7.604], [0.368, 8.85, 1.111], [6.332, 8.884, 6.597], [5.246, 6.791, 8.558], [4.995, 10.907, 5.746], [5.706, 3.722, 8.439], [2.254, 1.79, 0.606], [5.125, 4.558, 10.735], [5.53, 4.87, 2.36], [10.891, 2.405, 0.962], [7.416, 3.411, 4.189], [2.897, 7.721, 9.875], [4.784, 2.542, 1.219], [3.143, 4.716, 6.146], [9.244, 10.034, 7.861]], "Si": [[4.095, 0.804, 4.8], [2.168, 4.473, 7.484], [1.337, 10.158, 1.0], [4.282, 7.978, 9.107], [4.703, 4.185, 1.172], [9.656, 2.964, 9.156], [4.042, 9.843, 2.626], [6.428, 10.478, 6.384], [3.851, 1.646, 0.272], [4.462, 3.786, 9.397], [2.787, 5.873, 2.065], [0.311, 7.235, 1.002], [8.464, 6.214, 0.938], [5.408, 10.04, 0.054], [8.766, 4.329, 6.54], [2.36, 5.548, 4.951], [9.328, 8.567, 8.555], [8.191, 10.892, 3.702], [8.612, 2.716, 3.417], [9.531, 8.406, 4.239], [1.044, 1.763, 1.771], [9.358, 1.888, 0.694], [1.457, 11.002, 6.367]], "Y": [[8.57, 9.421, 1.081], [5.54, 4.237, 4.708], [7.58, 7.121, 5.995], [6.902, 5.499, 8.989], [9.185, 0.695, 6.453], [0.53, 2.738, 5.041], [4.274, 8.188, 5.848], [1.451, 1.847, 9.276], [10.577, 5.824, 9.185], [8.245, 0.037, 9.478], [10.069, 5.59, 3.47], [1.681, 9.175, 8.873], [0.33, 7.396, 6.165], [5.716, 7.191, 2.666]]}}, "run_times": ["melt and quench on the learned potential PET-MAD-S 1.6 (with VASP's single points, to correct its pressure), 6 runs (101 to 104 atoms): 5,848 to 7,260 s each on 4 vCPUs (AMD EPYC).", "r²SCAN+rVV10 relaxation in VASP, 6 runs (101 to 104 atoms): 310 to 697 s each on 16 vCPUs (AMD EPYC, Intel Xeon).", "r²SCAN response to a field in VASP, 4 runs (101 to 104 atoms): 785 to 3,146 s each on 16 vCPUs (AMD EPYC, Intel Xeon).", "r²SCAN+rVV10 force constants in VASP, 4 runs (101 to 104 atoms): 428 to 720 s each on 16 vCPUs (AMD EPYC, Intel Xeon).", "r²SCAN+rVV10 elastic constants in VASP, 6 runs (101 to 104 atoms): 620 to 1,858 s each on 16 vCPUs (AMD EPYC, Intel Xeon).", "HSE06 levels in VASP, 4 runs (101 to 104 atoms): 179 to 413 s each on 16 vCPUs (AMD EPYC, Intel Xeon).", "r²SCAN optical spectrum in VASP, 4 runs (101 to 104 atoms): 602 to 915 s each on 16 vCPUs (AMD EPYC, Intel Xeon).", "r²SCAN response to a field in VASP (again, by damped steps, as the Born charges had missed their sum rule) (104 atoms): 1,609 s on 16 vCPUs (Intel Xeon)."]}